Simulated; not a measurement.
{"formula": "Si", "space_group": "Fd-3m", "property": "the elastic constants, and the bulk, shear and Young's moduli", "method": {"name": "small strains, starting from the crystal as relaxed in r²SCAN+rVV10", "program": "our DFT code", "run_in": "r²SCAN+rVV10", "as_run": ["Our DFT code strained the relaxed crystal, in r²SCAN+rVV10."], "in_general": "The cell is strained slightly along each independent direction, its atoms are relaxed, and the elastic constants are read from the stresses, in the ground state's own method and magnetic order. The moduli are Hill's means for a dense polycrystal at 0 K. They say how a perfect crystal gives at first, and nothing of when it yields or breaks. Our DFT code, VASP or ABINIT gives the forces and stresses, and our own scripts fit the constants to them. Outside our DFT code they also relax the atoms, and they correct VASP's stress for its cutoff."}, "notes": ["Our DFT code strained the relaxed crystal, in r²SCAN+rVV10."], "values": {"bulk_modulus_in_GPa": 98, "shear_modulus_in_GPa": 68, "Young's_modulus_in_GPa": 166}, "structure": {"origin_choice": 2, "cell": {"a": 5.436}, "sites": [["Si", "8a", 0.125, 0.125, 0.125]], "relaxed_in": "r²SCAN+rVV10", "starting_structure": "a measured one from the Crystallography Open Database"}, "notes_on_the_results": {"notes": ["Elastic constants in GPa (atoms relaxed under strains of about 1%): C₁₁ = 169, C₁₂ = 63.5, C₄₄ = 81.1.", "A polycrystal, by Hill's mean: bulk modulus 98.5 GPa, shear modulus 68.2 GPa, Young's modulus 166 GPa, Poisson's ratio 0.22."]}, "run_times": {"this_calculation": ["Our DFT code, r²SCAN+rVV10 relaxation in a fixed cell for the elastic constants, 2 runs (2 atoms, 11×11×11 k-mesh, 3 steps): 7 s each on 4 vCPUs (Intel Xeon)."]}}